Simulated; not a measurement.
{"formula": "Sc2V2O7", "space_group": "C2/m", "property": "effective masses", "method": {"name": "r²SCAN+U without spin–orbit coupling or phonons, as the bare bands' conductivity masses, averaged over each edge's carriers at 300 K", "program": "The DFT code and BoltzTraP2 26.3.1", "known_error": "We have no test on magnets, whose masses depend strongly on the functional and the U."}, "notes": ["A carrier's mass is the harmonic mean over directions.", "The distance to the next band is the least at one k-point, among the states within 0.1 eV of the edge.", "A density-of-states mass is that of one band with both spins which would hold as many carriers.", "The moments are held in their order, which a real crystal may have lost at 300 K. Another order, even of nearly the same energy, can halve or double a heavy mass.", "These masses can depend strongly on the U, and with the same U two codes differed by a quarter in one of our tests. Real carriers in such a crystal may hop as small polarons, which are left out.", "Coordinates of k are in the reciprocal axes of the conventional cell.", "The remaining notes are on the crystal's structure and ground state.", "r²SCAN+U can choose the wrong magnetic order, or give one to a crystal that really has none.", "A U can give moments to a compound with one d electron that really has none, as it does the metal SrVO₃, and VO₂, whose ions really pair."], "caution": "Some of these results are doubtful; see the notes after them.", "values": {"electron_mass_mₑ": 2.1, "electron_masses_by_direction_mₑ": {"along b": 1.8, "at 2° from the normal to the bc plane": 1.8, "at 2° from c": 3.0}, "electron_density_of_states_mass_mₑ": 2.1, "effective_density_of_conduction_states_at_300_K_per_cm3": 7.5e+19, "conduction_bottom_at": "zone-boundary point k = (0.5, 0.5, 0)", "distance_to_the_next_conduction_band_of_its_spin_eV": 0.19, "distance_to_the_conduction_bottom_of_the_other_spin_eV": 1.23, "hole_mass_mₑ": 2.9, "hole_masses_by_direction_mₑ": {"at 33° from a": 1.4, "at 33° from the normal to the ab plane": 6.4, "along b": 7.6}, "hole_density_of_states_mass_mₑ": 2.8, "effective_density_of_valence_states_at_300_K_per_cm3": 1.2e+20, "valence_top_at": "zone-boundary point k = (0, 1, 0)", "distance_to_the_next_valence_band_of_its_spin_eV": 0.07, "distance_to_the_valence_top_of_the_other_spin_eV": 2.62}, "structure": {"cell": {"a": 6.251, "b": 8.918, "c": 5.099, "beta": 99.93}, "sites": [["Sc", "4g", 0, 0.3134, 0], ["V", "4i", 0.2525, 0, 0.3956], ["O", "2c", 0, 0, 0.5], ["O", "4i", 0.4285, 0, 0.7293], ["O", "8j", 0.2264, 0.1702, 0.2018]], "relaxed_in": "r²SCAN+U (U = 1 eV on V)", "starting_structure": "a calculated one from the Materials Project"}, "ground_state": {"method": "r²SCAN+U", "program": "dft", "energy_above_hull_meV_per_atom": 18, "magnetic_order": "ferromagnetic", "kind_of_order_is_decided_in_this_method": false}, "notes_on_the_results": {"notes": ["The gap of these bands, 0.59 eV, is well under HSE06's, 1.28, but HSE06 can overstate the gaps of such compounds, so either may be the nearer.", "The real crystal may be a metal, without these band edges.", "The remaining notes are on the crystal's structure and ground state.", "Learned potentials relaxed some other structures of this formula and put them higher, and DFT didn't calculate them, so one may still be lower.", "The magnetic order is undecided, since the lowest states are too close to rank with confidence."]}, "run_times": {"this_property": ["r²SCAN+U single point with band energies, 5 runs (11 atoms, 288 k-points, spin-polarised): from 21 s (bands at 288 k-points) to 41 s (bands at 270 k-points) on 16 vCPUs, summing to 2.2 min.", "BoltzTraP2, band interpolation and Boltzmann transport (11 atoms, 4 bands, 634 irreducible k-points): 9 s on 4 vCPUs (Intel Xeon).", "Together these used 36 vCPU-minutes."]}}